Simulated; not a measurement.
{"formula": "NaGaO2", "space_group": "Pna2_1", "property": "lattice thermal conductivity", "of": {"temperature_K": 300}, "method": {"name": "the phonons' Boltzmann equation with three-phonon, four-phonon and isotope scattering, and wave-like tunnelling between branches, on forces from r²SCAN", "program": "The DFT code, phono3py 4.13 and FourPhonon 1.3, with our own scripts for the force constants", "known_error": "In our test of r²SCAN near 300 K on 44 crystals that are bonded in three dimensions, it lay typically 13% above single crystals' measured values and 50% above polycrystals', and one in ten was off by a factor of 2."}, "notes": ["The conductivity is a mean over directions, for the perfect lattice as it is at 0 K, whether or not that survives to this temperature.", "The force constants were fitted to the forces in 86 randomly displaced supercells, with Born charges found by perturbation theory with r²SCAN.", "The strongest bonds set the cubic forces' share, which says little of a loosely held atom.", "The carriers' medians are weighted by the heat that each mode carries, and that of the free path needn't be the product of the other two. These medians follow whichever modes still carry the heat, so more scattering can raise them.", "Branches are counted from the lowest at each wavevector.", "The phonons' mesh has 441 wavevectors, and a listed mode's share of the heat is that of all its equivalent wavevectors together. The modes nearest Γ also stand for the longer waves that the mesh misses, so their shares, and those of the lowest frequencies, depend on the mesh.", "Tunnelling between branches is in the conductivity, and is left out of the shares of the heat and of the medians.", "An element's sites are numbered in the order in which the structure lists them.", "Wavevectors q are in the reciprocal axes of the conventional cell.", "The remaining notes are on the crystal's structure and ground state.", "The gap in r²SCAN is typically 20 to 30% too narrow, by our tests."], "structure": {"cell": {"a": 5.516, "b": 7.189, "c": 5.284}, "sites": [["Na", "4a", 0.0673, 0.1225, 0], ["Ga", "4a", 0.0639, 0.6262, 0.0159], ["O", "4a", 0.0398, 0.5888, 0.3617], ["O", "4a", 0.1124, 0.1632, 0.4353]], "relaxed_in": "r²SCAN", "starting_structure": "a measured one from the Crystallography Open Database"}, "values": {"conductivity_W_per_m_K": 9.4, "conductivity_by_axis_W_per_m_K": {"a": 8.0, "b": 10, "c": 9.8}, "isotopically_pure_conductivity_W_per_m_K": 9.5, "conductivity_in_100_nm_grains_W_per_m_K": 6.0, "conductivity_by_axis_within_one_100_nm_grain_W_per_m_K": {"a": 5.2, "b": 6.5, "c": 6.3}, "frequency_below_which_heat_is_carried_in_100_nm_grains_cm-1": {"50%": 83, "90%": 202}, "percent_of_heat_by_the_lowest_three_branches_in_100_nm_grains": 56, "lattice_thermal_diffusivity_mm2_per_s": 3.8, "isochoric_heat_capacity_MJ_per_m3_K": 2.48, "heat_carriers": {"median_free_path_nm": 53, "median_speed_km_per_s": 2.9, "median_lifetime_ps": 16, "percent_of_heat_capacity_that_carries_half_the_heat": 1.1}, "frequency_below_which_heat_is_carried_cm-1": {"50%": 62, "90%": 178}, "percent_of_heat_by_frequency_cm-1": {"0 to 25": 11, "25 to 50": 26, "50 to 75": 24, "75 to 100": 13, "100 to 125": 7, "125 to 150": 5, "150 to 175": 4, "175 to 200": 4, "200 to 225": 3, "over 225": 4}, "percent_of_heat_by_branch": {"1": 26, "2": 29, "3": 17, "4": 4, "5": 4, "6": 2, "7 to 48": 19}, "modes_that_carry_the_most_heat": [{"branch": 2, "at": "q = (0, 1/7, 0)", "equivalent_wavevectors": 2, "frequency_cm-1": 24, "speed_km_per_s": 3.6, "lifetime_ps": 140, "percent_of_heat": 2.7}, {"branch": 2, "at": "q = (0, 0, 1/9)", "equivalent_wavevectors": 2, "frequency_cm-1": 25, "speed_km_per_s": 3.5, "lifetime_ps": 120, "percent_of_heat": 2.5}, {"branch": 1, "at": "q = (0, 1/7, 0)", "equivalent_wavevectors": 2, "frequency_cm-1": 24, "speed_km_per_s": 3.6, "lifetime_ps": 110, "percent_of_heat": 2.3}, {"branch": 1, "at": "q = (1/7, 1/7, 1/9)", "equivalent_wavevectors": 8, "frequency_cm-1": 31, "speed_km_per_s": 3.2, "lifetime_ps": 39, "percent_of_heat": 2.3}, {"branch": 2, "at": "q = (1/7, 1/7, 1/9)", "equivalent_wavevectors": 8, "frequency_cm-1": 41, "speed_km_per_s": 3.2, "lifetime_ps": 35, "percent_of_heat": 2.0}, {"branch": 2, "at": "q = (1/7, 0, 0)", "equivalent_wavevectors": 2, "frequency_cm-1": 31, "speed_km_per_s": 3.5, "lifetime_ps": 75, "percent_of_heat": 2.0}, {"branch": 2, "at": "q = (0, 1/7, 1/9)", "equivalent_wavevectors": 4, "frequency_cm-1": 29, "speed_km_per_s": 3.2, "lifetime_ps": 65, "percent_of_heat": 2.0}, {"branch": 2, "at": "q = (1/7, 1/7, 0)", "equivalent_wavevectors": 4, "frequency_cm-1": 34, "speed_km_per_s": 3.1, "lifetime_ps": 58, "percent_of_heat": 1.9}], "heat_capacity_weighted_anharmonic_linewidth_percent_of_frequency": 1.8, "cubic_forces_at_classical_thermal_displacements_percent_of_harmonic": 19, "four_phonon_percent_of_heat_carrying_phonons_scattering": 7, "tunnelling_percent_of_conductivity": 4}, "ground_state": {"method": "r²SCAN", "program": "dft", "energy_above_hull_meV_per_atom": 0, "magnetic_order": "none"}, "notes_on_the_results": {"notes": ["The conductivity would be 8% higher without four-phonon scattering, and 1% lower in the relaxation-time approximation.", "Our own correction for the longest sound waves, which phono3py's mesh samples poorly, gives 13% of the conductivity.", "The grains' walls are taken to scatter every phonon. The conductivity in grains includes 0.42 W/(m K) of tunnelling, which was calculated again with the walls' scattering added to the modes' widths. The values by axis within one grain include tunnelling.", "Tunnelling isn't calculated again for the mean values without four-phonon scattering and with one isotope of each element, but is held at 0.41 W/(m K).", "By the fitted force constants, the lowest optical mode at Γ is 108 cm⁻¹, with 55% of its kinetic energy on Ga, 29% on O (18% on O1 and 10% on O2) and 16% on Na; and the lowest mode of the waves that double the cell, at q = (1/2, 1/2, 0), is 71 cm⁻¹, with 52% of its kinetic energy on Ga, 28% on O (19% on O1) and 21% on Na. A mode can be low because its atoms are heavy, so these shares needn't show which atom is held most loosely.", "A separate calculation of its harmonic spectrum, by frozen waves, found no imaginary mode at its own wavevectors."]}, "run_times": {"this_property": ["Drawing of randomly displaced supercells: 2 s on 4 vCPUs (AMD EPYC).", "r²SCAN single point, 60 runs: from 6 s (64 atoms, 2×2×2 k-mesh) to 18 s (80 atoms, 2×2×2 k-mesh) on 16 vCPUs, summing to 11 min.", "r²SCAN single point, 30 runs: from 15 s (48 atoms, 6 k-points) to 26 s (64 atoms, 4 k-points) on 4 vCPUs (AMD EPYC), summing to 10 min.", "r²SCAN DFPT permittivity and Born charges with their ground state (16 atoms, 48 k-points, further k-points of its own for the field's response): 19 s on 16 vCPUs (Intel Xeon).", "phono3py and FourPhonon, phonon Boltzmann transport with three-phonon scattering and randomly sampled four-phonon processes, after a fit of force constants to given forces (16 atoms, 441 three-phonon q-points): 3.0 min on 16 vCPUs (Intel Xeon).", "Together these used 4.6 vCPU-hours."]}}